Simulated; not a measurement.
{"series": "Ions by the loss of F from ZrFX, in the gas", "what_changes": "the ligand X", "about": "These values are gathered from the members' own records, and the series may have further members that aren't given here. A pair of members is compared in the methods that have both. The methods disagree on it if two put it in opposite orders, each by more than any stated margin, and it's otherwise too close to tell if one is within that margin. Signs are counted likewise. A percentage is null where the mean size is within the margin. Agreement between methods doesn't show that they're right.", "quantities": [{"quantity": "the threshold at 0 K of dissociative attachment, with the electron on what is lost, in eV", "methods_and_checks": ["A threshold is the least energy that an electron has to bring for the parts at rest, with no barrier or resonance calculated, and a negative one means that the step gives out energy. Single points in PySCF, in a triple-zeta basis with diffuse functions (quadruple zeta for CCSD(T)), on ωB97X-D3(BJ) structures, with a shared spin–orbit shift and, unless the value is vertical, zero-point energy. A member may never have been made. Each ion has the lowest form that any start reached. Other isomers weren't searched for, and may lie lower. Thresholds of attachment aren't checked against measurements."], "members": [{"member": "e⁻ + ZrCpF → ZrCp + F⁻ (X = Cp)", "note": "The doublet of ZrCp lies too close to its quartet to be sure of its spin.", "ωB97M-V": 3.6, "PBE0-D3(BJ)": 3.48, "r²SCAN-D4": 3.58, "B2GP-PLYP-D3(BJ)": 3.69, "CCSD(T)": 3.66}, {"member": "e⁻ + ZrHF → ZrH + F⁻ (X = H)", "note": "The doublet of ZrH lies too close to its quartet to be sure of its spin.", "ωB97M-V": 3.46, "PBE0-D3(BJ)": 3.38, "r²SCAN-D4": 3.4, "B2GP-PLYP-D3(BJ)": 3.46, "CCSD(T)": 3.53}, {"member": "e⁻ + ZrMeF → ZrMe + F⁻ (X = Me)", "note": "The methods disagree on the spin of ZrMe: the quartet is lower in PBE0-D3(BJ) and r²SCAN-D4, by up to 0.15 eV. The relaxed ZrMe is taken as the doublet in every method. The singlet of ZrMeF lies too close to its triplet to be sure of its spin. Its own record has more doubts.", "ωB97M-V": 3.31, "PBE0-D3(BJ)": 3.48, "r²SCAN-D4": 3.53, "B2GP-PLYP-D3(BJ)": 3.37, "CCSD(T)": 3.28}, {"member": "e⁻ + ZrFCl → ZrCl + F⁻ (X = Cl)", "note": "The doublet of ZrCl lies too close to its quartet to be sure of its spin.", "ωB97M-V": 3.5, "PBE0-D3(BJ)": 3.43, "r²SCAN-D4": 3.47, "B2GP-PLYP-D3(BJ)": 3.54, "CCSD(T)": 3.61}, {"member": "e⁻ + ZrF(NH2) → Zr(NH2) + F⁻ (X = NH2, amido)", "note": "The methods disagree on the spin of Zr(NH2): the quartet is lower in PBE0-D3(BJ) and r²SCAN-D4, by up to 0.06 eV. The relaxed Zr(NH2) is taken as the doublet in every method. The singlet of ZrF(NH2) lies too close to its triplet to be sure of its spin. Its own record has more doubts.", "ωB97M-V": 3.25, "PBE0-D3(BJ)": 3.5, "r²SCAN-D4": 3.58, "B2GP-PLYP-D3(BJ)": 3.32, "CCSD(T)": 3.2}, {"member": "e⁻ + ZrF(NMe2) → Zr(NMe2) + F⁻ (X = NMe2, dimethylamido)", "note": "The methods disagree on the spin of ZrF(NMe2): the singlet is lower in ωB97M-V, by up to 0.04 eV. The relaxed ZrF(NMe2) is taken as the triplet in every method. The methods disagree on the spin of Zr(NMe2): the quartet is lower in r²SCAN-D4, by up to 0.06 eV. The relaxed Zr(NMe2) is taken as the doublet in every method.", "ωB97M-V": 3.27, "PBE0-D3(BJ)": 3.54, "r²SCAN-D4": 3.64, "B2GP-PLYP-D3(BJ)": 3.32, "CCSD(T)": 3.2}, {"member": "e⁻ + ZrF(OH) → Zr(OH) + F⁻ (X = OH, hydroxo)", "note": "The singlet of ZrF(OH) lies too close to its triplet to be sure of its spin. In the reference determinant of B2GP-PLYP-D3(BJ), Zr(OH) is a mixture of spins (⟨S²⟩ is 0.98, against 0.75 for a pure doublet), which makes B2GP-PLYP-D3(BJ) less sure.", "ωB97M-V": 3.24, "PBE0-D3(BJ)": 3.52, "r²SCAN-D4": 3.58, "B2GP-PLYP-D3(BJ)": 3.33, "CCSD(T)": 3.19}], "agreement": {"margin": 0.05, "all methods": {"on_each_member's_sign": {"agree": 7, "disagree": 0}, "on_each_pair's_order": {"agree": 1, "disagree": 10, "too_close_to_tell": 10}}, "PBE0-D3(BJ) against ωB97M-V": {"on_each_member's_sign": {"agree": 7, "disagree": 0}, "on_each_pair's_order": {"agree": 1, "disagree": 8, "too_close_to_tell": 12}, "mean_difference": 0.1, "mean_absolute_difference_as_percent_of_the_mean_size": 5.2, "mean_absolute_difference_in_changes_between_members_as_percent_of_their_mean_size": 125.4}, "r²SCAN-D4 against ωB97M-V": {"on_each_member's_sign": {"agree": 7, "disagree": 0}, "on_each_pair's_order": {"agree": 2, "disagree": 9, "too_close_to_tell": 10}, "mean_difference": 0.164, "mean_absolute_difference_as_percent_of_the_mean_size": 5.8, "mean_absolute_difference_in_changes_between_members_as_percent_of_their_mean_size": 134.5}, "B2GP-PLYP-D3(BJ) against ωB97M-V": {"on_each_member's_sign": {"agree": 7, "disagree": 0}, "on_each_pair's_order": {"agree": 14, "disagree": 0, "too_close_to_tell": 7}, "mean_difference": 0.0571, "mean_absolute_difference_as_percent_of_the_mean_size": 1.7, "mean_absolute_difference_in_changes_between_members_as_percent_of_their_mean_size": 22.0}, "CCSD(T) against ωB97M-V": {"on_each_member's_sign": {"agree": 7, "disagree": 0}, "on_each_pair's_order": {"agree": 15, "disagree": 0, "too_close_to_tell": 6}, "mean_difference": 0.00571, "mean_absolute_difference_as_percent_of_the_mean_size": 1.9, "mean_absolute_difference_in_changes_between_members_as_percent_of_their_mean_size": 50.3}}}, {"quantity": "the threshold at 0 K of dissociative ionisation, in eV", "methods_and_checks": ["A threshold is the least energy that an electron has to bring for the parts at rest, with no barrier or resonance calculated, and a negative one means that the step gives out energy. Single points in PySCF, in a triple-zeta basis with diffuse functions (quadruple zeta for CCSD(T)), on ωB97X-D3(BJ) structures, with a shared spin–orbit shift and, unless the value is vertical, zero-point energy. A member may never have been made. Each ion has the lowest form that any start reached. Other isomers weren't searched for, and may lie lower. The check that follows covers only the members that are marked as within it. On 16 measured thresholds of dissociative ionisation (of halomethanes, three hydrides and three carbonyls), ωB97M-V is off by a mean of 0.25 eV (2.1%), which passes the limit of 3% that was set beforehand, as do its trends."], "members": [{"member": "e⁻ + ZrCpF → ZrCp⁺ + F + 2 e⁻ (X = Cp)", "ωB97M-V": 12.28, "PBE0-D3(BJ)": 12.18, "r²SCAN-D4": 12.36, "B2GP-PLYP-D3(BJ)": 12.36, "CCSD(T)": 12.44}, {"member": "e⁻ + ZrHF → ZrH⁺ + F + 2 e⁻ (X = H)", "ωB97M-V": 13.22, "PBE0-D3(BJ)": 13.25, "r²SCAN-D4": 13.49, "B2GP-PLYP-D3(BJ)": 13.33, "CCSD(T)": 13.43}, {"member": "e⁻ + ZrMeF → ZrMe⁺ + F + 2 e⁻ (X = Me)", "note": "The singlet of ZrMeF lies too close to its triplet to be sure of its spin.", "ωB97M-V": 12.85, "PBE0-D3(BJ)": 12.79, "r²SCAN-D4": 12.95, "B2GP-PLYP-D3(BJ)": 12.81, "CCSD(T)": 12.9}, {"member": "e⁻ + ZrFCl → ZrCl⁺ + F + 2 e⁻ (X = Cl)", "ωB97M-V": 13.35, "PBE0-D3(BJ)": 13.28, "r²SCAN-D4": 13.43, "B2GP-PLYP-D3(BJ)": 13.35, "CCSD(T)": 13.43}, {"member": "e⁻ + ZrF(NH2) → Zr(NH2)⁺ + F + 2 e⁻ (X = NH2, amido)", "note": "The singlet of ZrF(NH2) lies too close to its triplet to be sure of its spin.", "ωB97M-V": 12.65, "PBE0-D3(BJ)": 12.61, "r²SCAN-D4": 12.74, "B2GP-PLYP-D3(BJ)": 12.68, "CCSD(T)": 12.77}, {"member": "e⁻ + ZrF(NMe2) → Zr(NMe2)⁺ (rearranged) + F + 2 e⁻ (X = NMe2, dimethylamido)", "note": "Zr(NMe2)⁺ has 1 new Zr–C contact at a bonding distance (2.59 Å) and 1 new Zr–H contact at a bonding distance (2.32 Å). So this value isn't comparable with an intact ion's. The methods disagree on the spin of ZrF(NMe2): the singlet is lower in ωB97M-V, by up to 0.04 eV. The relaxed ZrF(NMe2) is taken as the triplet in every method.", "ωB97M-V": 12.34, "PBE0-D3(BJ)": 12.26, "r²SCAN-D4": 12.41, "B2GP-PLYP-D3(BJ)": 12.33, "CCSD(T)": 12.42}, {"member": "e⁻ + ZrF(OH) → Zr(OH)⁺ + F + 2 e⁻ (X = OH, hydroxo)", "note": "The singlet of ZrF(OH) lies too close to its triplet to be sure of its spin.", "ωB97M-V": 12.78, "PBE0-D3(BJ)": 12.73, "r²SCAN-D4": 12.87, "B2GP-PLYP-D3(BJ)": 12.81, "CCSD(T)": 12.88}], "agreement": {"margin": 0.05, "all methods": {"on_each_member's_sign": {"agree": 7, "disagree": 0}, "on_each_pair's_order": {"agree": 18, "disagree": 1, "too_close_to_tell": 2}}, "PBE0-D3(BJ) against ωB97M-V": {"on_each_member's_sign": {"agree": 7, "disagree": 0}, "on_each_pair's_order": {"agree": 20, "disagree": 0, "too_close_to_tell": 1}, "mean_difference": -0.0529, "mean_absolute_difference_as_percent_of_the_mean_size": 0.5, "mean_absolute_difference_in_changes_between_members_as_percent_of_their_mean_size": 9.5}, "r²SCAN-D4 against ωB97M-V": {"on_each_member's_sign": {"agree": 7, "disagree": 0}, "on_each_pair's_order": {"agree": 19, "disagree": 1, "too_close_to_tell": 1}, "mean_difference": 0.111, "mean_absolute_difference_as_percent_of_the_mean_size": 0.9, "mean_absolute_difference_in_changes_between_members_as_percent_of_their_mean_size": 12.6}, "B2GP-PLYP-D3(BJ) against ωB97M-V": {"on_each_member's_sign": {"agree": 7, "disagree": 0}, "on_each_pair's_order": {"agree": 18, "disagree": 0, "too_close_to_tell": 3}, "mean_difference": 0.0286, "mean_absolute_difference_as_percent_of_the_mean_size": 0.3, "mean_absolute_difference_in_changes_between_members_as_percent_of_their_mean_size": 12.8}, "CCSD(T) against ωB97M-V": {"on_each_member's_sign": {"agree": 7, "disagree": 0}, "on_each_pair's_order": {"agree": 18, "disagree": 0, "too_close_to_tell": 3}, "mean_difference": 0.114, "mean_absolute_difference_as_percent_of_the_mean_size": 0.9, "mean_absolute_difference_in_changes_between_members_as_percent_of_their_mean_size": 13.2}}}, {"quantity": "the threshold at 0 K of dissociative attachment, with the electron on what remains, in eV", "methods_and_checks": ["A threshold is the least energy that an electron has to bring for the parts at rest, with no barrier or resonance calculated, and a negative one means that the step gives out energy. Single points in PySCF, in a triple-zeta basis with diffuse functions (quadruple zeta for CCSD(T)), on ωB97X-D3(BJ) structures, with a shared spin–orbit shift and, unless the value is vertical, zero-point energy. A member may never have been made. Each ion has the lowest form that any start reached. Other isomers weren't searched for, and may lie lower. Thresholds of attachment aren't checked against measurements."], "members": [{"member": "e⁻ + ZrCpF → ZrCp⁻ + F (X = Cp)", "note": "In ωB97M-V, ZrCp⁻ is a mixture of spins (⟨S²⟩ is 2.20, against 2.00 for a pure triplet), and no energy is corrected for that.", "ωB97M-V": 6.29, "PBE0-D3(BJ)": 6.09, "r²SCAN-D4": 6.22, "B2GP-PLYP-D3(BJ)": 6.37, "CCSD(T)": 6.12}, {"member": "e⁻ + ZrHF → ZrH⁻ + F (X = H)", "note": "In the reference determinant of B2GP-PLYP-D3(BJ), ZrH⁻ is a mixture of spins (⟨S²⟩ is 2.27, against 2.00 for a pure triplet), which makes B2GP-PLYP-D3(BJ) less sure.", "ωB97M-V": 6.04, "PBE0-D3(BJ)": 5.98, "r²SCAN-D4": 6.08, "B2GP-PLYP-D3(BJ)": 6.13, "CCSD(T)": 5.93}, {"member": "e⁻ + ZrMeF → ZrMe⁻ + F (X = Me)", "note": "The singlet of ZrMeF lies too close to its triplet to be sure of its spin. In the reference determinant of B2GP-PLYP-D3(BJ), ZrMe⁻ is a mixture of spins (⟨S²⟩ is 2.21, against 2.00 for a pure triplet), which makes B2GP-PLYP-D3(BJ) less sure.", "ωB97M-V": 6.03, "PBE0-D3(BJ)": 6.01, "r²SCAN-D4": 6.12, "B2GP-PLYP-D3(BJ)": 6.12, "CCSD(T)": 5.93}, {"member": "e⁻ + ZrFCl → ZrCl⁻ + F (X = Cl)", "note": "In the reference determinant of B2GP-PLYP-D3(BJ), ZrCl⁻ is a mixture of spins (⟨S²⟩ is 2.22, against 2.00 for a pure triplet), which makes B2GP-PLYP-D3(BJ) less sure.", "ωB97M-V": 5.7, "PBE0-D3(BJ)": 5.71, "r²SCAN-D4": 5.86, "B2GP-PLYP-D3(BJ)": 5.81, "CCSD(T)": 5.66}, {"member": "e⁻ + ZrF(NH2) → Zr(NH2)⁻ + F (X = NH2, amido)", "note": "The singlet of ZrF(NH2) lies too close to its triplet to be sure of its spin. In the reference determinant of B2GP-PLYP-D3(BJ), Zr(NH2)⁻ is a mixture of spins (⟨S²⟩ is 2.16, against 2.00 for a pure triplet), which makes B2GP-PLYP-D3(BJ) less sure.", "ωB97M-V": 6.16, "PBE0-D3(BJ)": 6.14, "r²SCAN-D4": 6.29, "B2GP-PLYP-D3(BJ)": 6.28, "CCSD(T)": 6.09}, {"member": "e⁻ + ZrF(NMe2) → Zr(NMe2)⁻ + F (X = NMe2, dimethylamido)", "note": "The methods disagree on the spin of ZrF(NMe2): the singlet is lower in ωB97M-V, by up to 0.04 eV. The relaxed ZrF(NMe2) is taken as the triplet in every method. In the reference determinant of B2GP-PLYP-D3(BJ), Zr(NMe2)⁻ is a mixture of spins (⟨S²⟩ is 2.20, against 2.00 for a pure triplet), which makes B2GP-PLYP-D3(BJ) less sure.", "ωB97M-V": 6.18, "PBE0-D3(BJ)": 6.19, "r²SCAN-D4": 6.34, "B2GP-PLYP-D3(BJ)": 6.34, "CCSD(T)": 6.13}, {"member": "e⁻ + ZrF(OH) → Zr(OH)⁻ + F (X = OH, hydroxo)", "note": "The singlet of ZrF(OH) lies too close to its triplet to be sure of its spin. In the reference determinant of B2GP-PLYP-D3(BJ), Zr(OH)⁻ is a mixture of spins (⟨S²⟩ is 2.21, against 2.00 for a pure triplet), which makes B2GP-PLYP-D3(BJ) less sure.", "ωB97M-V": 6.14, "PBE0-D3(BJ)": 6.11, "r²SCAN-D4": 6.26, "B2GP-PLYP-D3(BJ)": 6.31, "CCSD(T)": 6.09}], "agreement": {"margin": 0.05, "all methods": {"on_each_member's_sign": {"agree": 7, "disagree": 0}, "on_each_pair's_order": {"agree": 14, "disagree": 2, "too_close_to_tell": 5}}, "PBE0-D3(BJ) against ωB97M-V": {"on_each_member's_sign": {"agree": 7, "disagree": 0}, "on_each_pair's_order": {"agree": 14, "disagree": 1, "too_close_to_tell": 6}, "mean_difference": -0.0443, "mean_absolute_difference_as_percent_of_the_mean_size": 0.8, "mean_absolute_difference_in_changes_between_members_as_percent_of_their_mean_size": 35.6}, "r²SCAN-D4 against ωB97M-V": {"on_each_member's_sign": {"agree": 7, "disagree": 0}, "on_each_pair's_order": {"agree": 14, "disagree": 2, "too_close_to_tell": 5}, "mean_difference": 0.09, "mean_absolute_difference_as_percent_of_the_mean_size": 1.8, "mean_absolute_difference_in_changes_between_members_as_percent_of_their_mean_size": 44.3}, "B2GP-PLYP-D3(BJ) against ωB97M-V": {"on_each_member's_sign": {"agree": 7, "disagree": 0}, "on_each_pair's_order": {"agree": 16, "disagree": 0, "too_close_to_tell": 5}, "mean_difference": 0.117, "mean_absolute_difference_as_percent_of_the_mean_size": 1.9, "mean_absolute_difference_in_changes_between_members_as_percent_of_their_mean_size": 20.1}, "CCSD(T) against ωB97M-V": {"on_each_member's_sign": {"agree": 7, "disagree": 0}, "on_each_pair's_order": {"agree": 14, "disagree": 0, "too_close_to_tell": 7}, "mean_difference": -0.0843, "mean_absolute_difference_as_percent_of_the_mean_size": 1.4, "mean_absolute_difference_in_changes_between_members_as_percent_of_their_mean_size": 25.6}}}]}